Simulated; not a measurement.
{"formula": "LiMgVO4", "space_group": "Cmcm", "property": "Seebeck coefficient against doping and temperature", "of": {"carriers": "holes"}, "method": {"name": "Boltzmann equation at a constant relaxation time, on r²SCAN's bands with spin–orbit coupling", "program": "The DFT code and BoltzTraP2 26.3.1", "known_error": "In our only tests with gaps over 1 eV in r²SCAN, on three oxides and TiCoSb, whose gaps reach 2.2 eV, it fell short of all 14 measured coefficients, typically by a third."}, "notes": ["BoltzTraP2 interpolated the bands from 121 k-points that symmetry leaves distinct, and misses further points near the edges by about 2 meV.", "Each mass is that of one parabolic band with as many holes and the same conductivity or Seebeck coefficient.", "The values without an axis are for grains of all orientations side by side.", "While one sign of carrier conducts, the coefficient depends on how the relaxation time changes with energy, and not on its length. The second set of values has scattering in proportion to the density of states, which in doped crystals missed measurements by more, nearly always falling short, and sometimes had the wrong sign.", "Doping only moves the Fermi level in the static crystal's bands, which is crude at 10²¹ per cm³. Phonon drag and polarons are left out, and whether the crystal can be so doped or so heated isn't calculated.", "The remaining notes are on the crystal's structure and ground state.", "In a chromate or an alkali metal's vanadate, the gap in r²SCAN can be too wide, as four were by 15 to 23% in our tests."], "values": {"net_doping_per_cm3": [1e+18, 1e+19, 1e+20, 1e+21], "seebeck_coefficient_microvolt_per_K": {"300 K": [605, 408, 221, 97], "600 K": [728, 530, 336, 167], "900 K": [793, 595, 398, 212]}, "seebeck_coefficient_with_scattering_by_density_of_states_microvolt_per_K": {"300 K": [534, 337, 153, 26], "600 K": [635, 437, 243, 82], "900 K": [702, 504, 308, 131]}, "seebeck_coefficient_by_axis_microvolt_per_K": {"a": {"300 K": [610, 412, 225, 99], "600 K": [734, 536, 342, 172], "900 K": [799, 601, 404, 217]}, "b": {"300 K": [601, 404, 219, 105], "600 K": [729, 531, 337, 167], "900 K": [791, 593, 396, 208]}, "c": {"300 K": [587, 390, 202, 69], "600 K": [690, 492, 297, 126], "900 K": [753, 554, 358, 175]}}, "conductivity_over_relaxation_time_1e18_per_ohm_m_s": {"300 K": [0.016, 0.16, 1.5, 13], "600 K": [0.013, 0.13, 1.3, 12], "900 K": [0.011, 0.11, 1.1, 10]}, "conductivity_over_relaxation_time_by_axis_1e18_per_ohm_m_s": {"a": {"300 K": [0.033, 0.33, 3.2, 29], "600 K": [0.029, 0.29, 2.9, 27], "900 K": [0.025, 0.25, 2.5, 24]}, "b": {"300 K": [0.0072, 0.072, 0.69, 6.1], "600 K": [0.0062, 0.061, 0.61, 5.6], "900 K": [0.0052, 0.052, 0.51, 4.8]}, "c": {"300 K": [0.007, 0.069, 0.66, 4.4], "600 K": [0.0048, 0.048, 0.46, 3.5], "900 K": [0.0033, 0.033, 0.33, 2.7]}}, "fermi_level_below_the_valence_band_top_eV": {"300 K": [-0.11, -0.05, 0.01, 0.13], "600 K": [-0.3, -0.18, -0.05, 0.1], "900 K": [-0.51, -0.33, -0.15, 0.05]}, "conductivity_mass_in_electron_masses": {"300 K": [1.8, 1.8, 1.8, 2.1], "600 K": [2.1, 2.1, 2.1, 2.4], "900 K": [2.5, 2.5, 2.5, 2.7]}, "seebeck_mass_in_electron_masses": {"300 K": [2.4, 2.4, 2.5, 3.5], "600 K": [3.1, 3.1, 3.1, 3.6], "900 K": [3.4, 3.4, 3.4, 3.6]}, "highest_power_factor_over_relaxation_time_1e10_W_per_m_K2_s": {"300 K": 12, "600 K": 33, "900 K": 47}, "doping_at_that_power_factor_per_cm3": {"300 K": 1e+21, "600 K": 1e+21, "900 K": 1e+21}, "seebeck_coefficient_at_that_power_factor_microvolt_per_K": {"300 K": 97, "600 K": 167, "900 K": 212}, "with_a_coefficient_of_at_least_100_microvolt_per_K": {"highest_power_factor_over_relaxation_time_1e10_W_per_m_K2_s": {"300 K": 12}, "doping_at_that_power_factor_per_cm3": {"300 K": 9e+20}, "seebeck_coefficient_at_that_power_factor_microvolt_per_K": {"300 K": 100}}, "gap_of_these_bands_eV": 3.8}, "structure": {"cell": {"a": 5.624, "b": 8.571, "c": 6.216}, "sites": [["Li", "4c", 0, 0.3376, 0.25], ["Mg", "4a", 0, 0, 0], ["V", "4c", 0, 0.6455, 0.25], ["O", "8f", 0, 0.241, 0.5298], ["O", "8g", 0.2448, 0.5199, 0.25]], "relaxed_in": "r²SCAN", "starting_structure": "a measured one from the Crystallography Open Database"}, "ground_state": {"method": "r²SCAN", "program": "dft", "energy_above_hull_meV_per_atom": 0, "magnetic_order": "none"}, "notes_on_the_results": {"notes": ["The bands have a gap of 3.80 eV, against a gap of 3.80 eV without spin–orbit coupling.", "Within 0.3 eV of their top, the valence bands have maxima at the zone-boundary point k = (0, 1, 0) (one valley), at the zone-boundary point k = (0, 1, 0) (one valley, 0.12 eV lower) and at Γ (one valley, 0.27 eV lower). Here k is in the reciprocal axes of the conventional cell. Valleys with a barrier of under 15 meV between them count as one.", "The highest power factor is sought among the dopings of 10¹⁷ to 10²¹ per cm³ that give the coefficient the carriers' own sign, and leave the Fermi level within 0.5 eV of the gap. At 300, 600 and 900 K it is still rising at one of those limits. At 300 K its coefficient is under 100 μV/K in size, so the carriers' own conduction of heat would leave a poor thermoelectric."]}, "run_times": {"this_property": ["r²SCAN+SOC single point with band energies, 2 runs (14 atoms, 60 k-points): 12 s (bands at 60 k-points) and 17 s (bands at 101 k-points) on 16 vCPUs (AMD EPYC).", "BoltzTraP2, band interpolation and Boltzmann transport (14 atoms, 12 bands, 121 irreducible k-points): 6 s on 4 vCPUs (AMD EPYC).", "BoltzTraP2, band interpolation and search for valleys (14 atoms, 12 bands, 121 irreducible k-points): 3 s on 4 vCPUs (AMD EPYC).", "Together these used 8.3 vCPU-minutes."]}}